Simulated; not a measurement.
{"material": "amorphous Ta₀.₈Hf₀.₂O₂.₄ on GaN", "family": "amorphous insulators on GaN and silicon carbide", "design": {"channel": "GaN", "host": "Ta", "guest": "Hf", "share": 0.2, "nitrogen": 0}, "what": "one periodic stack of amorphous Ta₀.₈Hf₀.₂O₂.₄ and GaN(0001), with two interfaces", "formula": "Ga120Hf6Ta24H18N120O81", "method": "Quenched from the melt with the learned potential PET-MAD, and partly relaxed in r²SCAN with the channel's inner planes held. The barriers use this stack's line-up, HSE06 edges for the channel, and dielectric-dependent PBE0 edges for the vibrating glass. The channel is two mirrored halves, whose backs are capped with hydrogen and face each other across a gap.", "check_against_measurements": {"summary": "Barriers for holes were compared with 18 photoemission values from three groups, mostly of simple oxides on GaN. A change of insulator within one group's values was 0.63 eV off, against 1.03 eV for predicting no change, but among the metal oxides alone it was hardly better than predicting no change. Barriers for electrons failed the same check (1.6 eV off, no better than no change), and oxynitrides, the interface's own dipole and the other properties are unchecked.", "properties": {"barrier for holes": {"bar": "missed, with an error in a change of 0.63 eV, where 0.5 was allowed and predicting no change gives 1.03", "least_change_taken_as_resolved": "0.65 eV"}}, "failed": {"barrier for electrons": "an error in a change of 1.63 eV, against a bar of 0.50 and 1.60 for predicting no change"}}, "known_limit": "Against 12 measured cases on GaN and SiC, ten of this method's conduction edges were within about 0.8 eV, as often high as low. MgO's was about 3 eV too low, and that of an oxide of Al and Ti 1.5 eV too high. So a change in the barrier for electrons between insulators was no better than predicting none.", "caveats": ["By our own rule, a cell is partly crystallised if its cations' strongest Bragg peak is over half a perfect crystal's. Glassy ones have 0.15 to 0.4 of it, and some lie between.", "The hybrid's gaps of these glasses can miss those of real films by about 2 eV either way. Silica's is 9.9 eV against a measured 8.9 (Afanas'ev and Stesmans, 2000), and MgO's barriers on GaN are 2.3 eV for holes and 0.1 for electrons, against a measured 1.2 and 2.8 (Supardan and colleagues, 2019)."], "against_photoemission": "This very pair wasn't compared. In the check's Ta₂O₅ on GaN, the insulator's conduction edge over the channel's valence edge is 0.78 eV above one group's measured value, and the barrier for holes is 0.44 eV above one group's measured value. This design may miss by another amount.", "quench_ps": 14.1, "partly_crystallised": false, "strongest_bragg_peak_of_the_cations": 0.343, "barriers_ev": {"electrons": 1.28, "holes": 1.32}, "r2scan_gap_at_one_k_point_ev": 2.373, "largest_force_left_ev_angstrom": 0.089, "structure_from_learned_potential": {"lattice_angstrom": [[9.567, 5.524, 0.0], [-9.567, 5.524, 0.0], [0.0, 0.0, 45.685]], "sites_fractional": [["Ga", 0.9998, 0.4982, 0.6133], ["Ga", 0.1649, 0.8315, 0.6136], ["Ga", 0.0042, 0.0023, 0.6122], ["Ga", 0.1715, 0.3339, 0.6157], ["Ga", 0.3338, 0.6652, 0.6158], ["Ga", 0.3315, 0.1638, 0.6145], ["Ga", 0.5013, 0.5016, 0.613], ["Ga", 0.668, 0.8321, 0.6113], ["Ga", 0.4967, 0.9985, 0.6138], ["Ga", 0.6649, 0.3372, 0.6164], ["Ga", 0.8335, 0.6676, 0.6113], ["Ga", 0.8351, 0.1666, 0.6175], ["N", 0.168, 0.6654, 0.6007], ["N", 0.3312, 0.9994, 0.5992], ["N", 0.1696, 0.1693, 0.5998], ["N", 0.3323, 0.5001, 0.6], ["N", 0.4991, 0.832, 0.6005], ["N", 0.4977, 0.3312, 0.6008], ["N", 0.667, 0.666, 0.5983], ["N", 0.8359, 0.0039, 0.5997], ["N", 0.6684, 0.1689, 0.6028], ["N", 0.8319, 0.4972, 0.5993], ["N", 0.0015, 0.8352, 0.5991], ["N", 0.0019, 0.3302, 0.6018], ["Ga", 0.1672, 0.6665, 0.5577], ["Ga", 0.3329, 0.0002, 0.5571], ["Ga", 0.1678, 0.1678, 0.5573], ["Ga", 0.3326, 0.4999, 0.5576], ["Ga", 0.499, 0.8327, 0.5575], ["Ga", 0.4999, 0.3327, 0.5578], ["Ga", 0.6666, 0.6663, 0.5563], ["Ga", 0.8342, 0.0017, 0.5573], ["Ga", 0.6678, 0.1677, 0.5587], ["Ga", 0.8327, 0.4987, 0.5572], ["Ga", 0.0007, 0.8339, 0.5568], ["Ga", 0.0003, 0.332, 0.5583], ["N", 0.0, 0.5, 0.5433], ["N", 0.1667, 0.8333, 0.5433], ["N", 0.0, 0.0, 0.5433], ["N", 0.1667, 0.3333, 0.5433], ["N", 0.3333, 0.6667, 0.5433], ["N", 0.3333, 0.1667, 0.5433], ["N", 0.5, 0.5, 0.5433], ["N", 0.6667, 0.8333, 0.5433], ["N", 0.5, 0.0, 0.5433], ["N", 0.6667, 0.3333, 0.5433], ["N", 0.8333, 0.6667, 0.5433], ["N", 0.8333, 0.1667, 0.5433], ["Ga", 0.0, 0.5, 0.5005], ["Ga", 0.1667, 0.8333, 0.5005], ["Ga", 0.0, 0.0, 0.5005], ["Ga", 0.1667, 0.3333, 0.5005], ["Ga", 0.3333, 0.6667, 0.5005], ["Ga", 0.3333, 0.1667, 0.5005], ["Ga", 0.5, 0.5, 0.5005], ["Ga", 0.6667, 0.8333, 0.5005], ["Ga", 0.5, 0.0, 0.5005], ["Ga", 0.6667, 0.3333, 0.5005], ["Ga", 0.8333, 0.6667, 0.5005], ["Ga", 0.8333, 0.1667, 0.5005], ["N", 0.1667, 0.6667, 0.4864], ["N", 0.3333, 1.0, 0.4864], ["N", 0.1667, 0.1667, 0.4864], ["N", 0.3333, 0.5, 0.4864], ["N", 0.5, 0.8333, 0.4864], ["N", 0.5, 0.3333, 0.4864], ["N", 0.6667, 0.6667, 0.4864], ["N", 0.8333, 1.0, 0.4864], ["N", 0.6667, 0.1667, 0.4864], ["N", 0.8333, 0.5, 0.4864], ["N", 0.0, 0.8333, 0.4864], ["N", 1.0, 0.3333, 0.4864], ["Ga", 0.1667, 0.6667, 0.4436], ["Ga", 0.3333, 1.0, 0.4436], ["Ga", 0.1667, 0.1667, 0.4436], ["Ga", 0.3333, 0.5, 0.4436], ["Ga", 0.5, 0.8333, 0.4436], ["Ga", 0.5, 0.3333, 0.4436], ["Ga", 0.6667, 0.6667, 0.4436], ["Ga", 0.8333, 1.0, 0.4436], ["Ga", 0.6667, 0.1667, 0.4436], ["Ga", 0.8333, 0.5, 0.4436], ["Ga", 0.0, 0.8333, 0.4436], ["Ga", 1.0, 0.3333, 0.4436], ["N", 0.0, 0.5, 0.4296], ["N", 0.1667, 0.8333, 0.4296], ["N", 0.0, 0.0, 0.4296], ["N", 0.1667, 0.3333, 0.4296], ["N", 0.3333, 0.6667, 0.4296], ["N", 0.3333, 0.1667, 0.4296], ["N", 0.5, 0.5, 0.4296], ["N", 0.6667, 0.8333, 0.4296], ["N", 0.5, 0.0, 0.4296], ["N", 0.6667, 0.3333, 0.4296], ["N", 0.8333, 0.6667, 0.4296], ["N", 0.8333, 0.1667, 0.4296], ["Ga", 0.0, 0.5, 0.3868], ["Ga", 0.1667, 0.8333, 0.3868], ["Ga", 0.0, 0.0, 0.3868], ["Ga", 0.1667, 0.3333, 0.3868], ["Ga", 0.3333, 0.6667, 0.3868], ["Ga", 0.3333, 0.1667, 0.3868], ["Ga", 0.5, 0.5, 0.3868], ["Ga", 0.6667, 0.8333, 0.3868], ["Ga", 0.5, 0.0, 0.3868], ["Ga", 0.6667, 0.3333, 0.3868], ["Ga", 0.8333, 0.6667, 0.3868], ["Ga", 0.8333, 0.1667, 0.3868], ["N", 0.1667, 0.6667, 0.3727], ["N", 0.3333, 1.0, 0.3727], ["N", 0.1667, 0.1667, 0.3727], ["N", 0.3333, 0.5, 0.3727], ["N", 0.5, 0.8333, 0.3727], ["N", 0.5, 0.3333, 0.3727], ["N", 0.6667, 0.6667, 0.3727], ["N", 0.8333, 1.0, 0.3727], ["N", 0.6667, 0.1667, 0.3727], ["N", 0.8333, 0.5, 0.3727], ["N", 0.0, 0.8333, 0.3727], ["N", 1.0, 0.3333, 0.3727], ["H", 0.3333, 1.0, 0.3504], ["H", 0.1667, 0.1667, 0.3504], ["H", 0.3333, 0.5, 0.3504], ["H", 0.5, 0.8333, 0.3504], ["H", 0.6667, 0.6667, 0.3504], ["H", 0.6667, 0.1667, 0.3504], ["H", 0.8333, 0.5, 0.3504], ["H", 0.0, 0.8333, 0.3504], ["H", 1.0, 0.3333, 0.3504], ["Ga", 0.0005, 0.4956, 0.0009], ["Ga", 0.1677, 0.8308, 0.9984], ["Ga", 0.0018, 0.9977, 0.0014], ["Ga", 0.1642, 0.3273, 0.0002], ["Ga", 0.3334, 0.6583, 0.9986], ["Ga", 0.3313, 0.1614, 0.0003], ["Ga", 0.5008, 0.4952, 0.0012], ["Ga", 0.6664, 0.8302, 0.0019], ["Ga", 0.4977, 0.9973, 0.9991], ["Ga", 0.6677, 0.3329, 0.0004], ["Ga", 0.8344, 0.6627, 0.0008], ["Ga", 0.8308, 0.1619, 0.9999], ["N", 0.1685, 0.6637, 0.0127], ["N", 0.3323, 0.9955, 0.0145], ["N", 0.1676, 0.165, 0.0147], ["N", 0.3315, 0.4929, 0.0144], ["N", 0.4965, 0.8296, 0.0132], ["N", 0.4991, 0.3278, 0.014], ["N", 0.6686, 0.6639, 0.0148], ["N", 0.8329, 0.9971, 0.0144], ["N", 0.6653, 0.1631, 0.0131], ["N", 0.8355, 0.4971, 0.0153], ["N", 0.002, 0.831, 0.0137], ["N", 0.9977, 0.3281, 0.0141], ["Ga", 0.1674, 0.6669, 0.0561], ["Ga", 0.3331, 0.9992, 0.0566], ["Ga", 0.1674, 0.167, 0.057], ["Ga", 0.3329, 0.4992, 0.0568], ["Ga", 0.4988, 0.8329, 0.0564], ["Ga", 0.4998, 0.3324, 0.0568], ["Ga", 0.6673, 0.6663, 0.0572], ["Ga", 0.8335, 0.9999, 0.057], ["Ga", 0.6664, 0.1661, 0.0563], ["Ga", 0.8337, 0.4997, 0.0572], ["Ga", 0.0008, 0.833, 0.0566], ["Ga", 0.9997, 0.3326, 0.0568], ["N", 0.0, 0.5, 0.0709], ["N", 0.1667, 0.8333, 0.0709], ["N", 0.0, 0.0, 0.0709], ["N", 0.1667, 0.3333, 0.0709], ["N", 0.3333, 0.6667, 0.0709], ["N", 0.3333, 0.1667, 0.0709], ["N", 0.5, 0.5, 0.0709], ["N", 0.6667, 0.8333, 0.0709], ["N", 0.5, 0.0, 0.0709], ["N", 0.6667, 0.3333, 0.0709], ["N", 0.8333, 0.6667, 0.0709], ["N", 0.8333, 0.1667, 0.0709], ["Ga", 0.0, 0.5, 0.1137], ["Ga", 0.1667, 0.8333, 0.1137], ["Ga", 0.0, 0.0, 0.1137], ["Ga", 0.1667, 0.3333, 0.1137], ["Ga", 0.3333, 0.6667, 0.1137], ["Ga", 0.3333, 0.1667, 0.1137], ["Ga", 0.5, 0.5, 0.1137], ["Ga", 0.6667, 0.8333, 0.1137], ["Ga", 0.5, 0.0, 0.1137], ["Ga", 0.6667, 0.3333, 0.1137], ["Ga", 0.8333, 0.6667, 0.1137], ["Ga", 0.8333, 0.1667, 0.1137], ["N", 0.1667, 0.6667, 0.1277], ["N", 0.3333, 1.0, 0.1277], ["N", 0.1667, 0.1667, 0.1277], ["N", 0.3333, 0.5, 0.1277], ["N", 0.5, 0.8333, 0.1277], ["N", 0.5, 0.3333, 0.1277], ["N", 0.6667, 0.6667, 0.1277], ["N", 0.8333, 1.0, 0.1277], ["N", 0.6667, 0.1667, 0.1277], ["N", 0.8333, 0.5, 0.1277], ["N", 0.0, 0.8333, 0.1277], ["N", 1.0, 0.3333, 0.1277], ["Ga", 0.1667, 0.6667, 0.1705], ["Ga", 0.3333, 1.0, 0.1705], ["Ga", 0.1667, 0.1667, 0.1705], ["Ga", 0.3333, 0.5, 0.1705], ["Ga", 0.5, 0.8333, 0.1705], ["Ga", 0.5, 0.3333, 0.1705], ["Ga", 0.6667, 0.6667, 0.1705], ["Ga", 0.8333, 1.0, 0.1705], ["Ga", 0.6667, 0.1667, 0.1705], ["Ga", 0.8333, 0.5, 0.1705], ["Ga", 0.0, 0.8333, 0.1705], ["Ga", 1.0, 0.3333, 0.1705], ["N", 0.0, 0.5, 0.1846], ["N", 0.1667, 0.8333, 0.1846], ["N", 0.0, 0.0, 0.1846], ["N", 0.1667, 0.3333, 0.1846], ["N", 0.3333, 0.6667, 0.1846], ["N", 0.3333, 0.1667, 0.1846], ["N", 0.5, 0.5, 0.1846], ["N", 0.6667, 0.8333, 0.1846], ["N", 0.5, 0.0, 0.1846], ["N", 0.6667, 0.3333, 0.1846], ["N", 0.8333, 0.6667, 0.1846], ["N", 0.8333, 0.1667, 0.1846], ["Ga", 0.0, 0.5, 0.2274], ["Ga", 0.1667, 0.8333, 0.2274], ["Ga", 0.0, 0.0, 0.2274], ["Ga", 0.1667, 0.3333, 0.2274], ["Ga", 0.3333, 0.6667, 0.2274], ["Ga", 0.3333, 0.1667, 0.2274], ["Ga", 0.5, 0.5, 0.2274], ["Ga", 0.6667, 0.8333, 0.2274], ["Ga", 0.5, 0.0, 0.2274], ["Ga", 0.6667, 0.3333, 0.2274], ["Ga", 0.8333, 0.6667, 0.2274], ["Ga", 0.8333, 0.1667, 0.2274], ["N", 0.1667, 0.6667, 0.2414], ["N", 0.3333, 1.0, 0.2414], ["N", 0.1667, 0.1667, 0.2414], ["N", 0.3333, 0.5, 0.2414], ["N", 0.5, 0.8333, 0.2414], ["N", 0.5, 0.3333, 0.2414], ["N", 0.6667, 0.6667, 0.2414], ["N", 0.8333, 1.0, 0.2414], ["N", 0.6667, 0.1667, 0.2414], ["N", 0.8333, 0.5, 0.2414], ["N", 0.0, 0.8333, 0.2414], ["N", 1.0, 0.3333, 0.2414], ["H", 0.3333, 1.0, 0.2637], ["H", 0.1667, 0.1667, 0.2637], ["H", 0.3333, 0.5, 0.2637], ["H", 0.5, 0.8333, 0.2637], ["H", 0.6667, 0.6667, 0.2637], ["H", 0.6667, 0.1667, 0.2637], ["H", 0.8333, 0.5, 0.2637], ["H", 0.0, 0.8333, 0.2637], ["H", 1.0, 0.3333, 0.2637], ["O", 0.699, 0.3672, 0.9611], ["O", 0.4563, 0.7155, 0.9098], ["O", 0.3252, 0.8714, 0.9017], ["Hf", 0.0615, 0.0333, 0.7407], ["Ta", 0.31, 0.9642, 0.6771], ["Ta", 0.8481, 0.9718, 0.674], ["O", 0.0549, 0.191, 0.7681], ["O", 0.0892, 0.8932, 0.9039], ["Ta", 0.4737, 0.8421, 0.8791], ["Ta", 0.8099, 0.3325, 0.7675], ["Ta", 0.6862, 0.813, 0.7327], ["O", 0.3353, 0.645, 0.6563], ["O", 0.4826, 0.0118, 0.9584], ["O", 0.7019, 0.6867, 0.9153], ["O", 0.3422, 0.8674, 0.7074], ["O", 0.6801, 0.3318, 0.7935], ["O", 0.4395, 0.349, 0.798], ["O", 0.2052, 0.3307, 0.6564], ["O", 0.6165, 0.0322, 0.8954], ["Ta", 0.8685, 0.6563, 0.7355], ["Ta", 0.6931, 0.7369, 0.8347], ["O", 0.6356, 0.2718, 0.8532], ["O", 0.3548, 0.7749, 0.8007], ["Hf", 0.8707, 0.0782, 0.793], ["Hf", 0.4044, 0.1864, 0.7712], ["Ta", 0.5725, 0.3318, 0.6995], ["O", 0.8857, 0.5271, 0.7592], ["O", 0.9864, 0.126, 0.8302], ["O", 0.0061, 0.1435, 0.7014], ["O", 0.1764, 0.4237, 0.8397], ["O", 0.6218, 0.817, 0.8611], ["O", 0.4758, 0.3789, 0.8602], ["Ta", 0.7158, 0.2156, 0.8811], ["Ta", 0.8907, 0.8131, 0.9008], ["Ta", 0.3351, 0.0026, 0.9381], ["O", 0.9986, 0.8274, 0.749], ["O", 0.4502, 0.0257, 0.7634], ["O", 0.501, 0.1323, 0.6993], ["Ta", 0.8602, 0.5325, 0.6734], ["O", 0.1289, 0.3094, 0.9593], ["Hf", 0.2012, 0.4751, 0.93], ["O", 0.3169, 0.1345, 0.9605], ["O", 0.0013, 0.4881, 0.9591], ["O", 0.2271, 0.248, 0.7288], ["O", 0.3979, 0.1594, 0.9063], ["O", 0.3069, 0.1368, 0.6555], ["O", 0.2409, 0.4904, 0.7798], ["O", 0.8587, 0.65, 0.9614], ["O", 0.8523, 0.6662, 0.6507], ["O", 0.4541, 0.9846, 0.6525], ["O", 0.1037, 0.721, 0.8549], ["Ta", 0.4816, 0.9769, 0.8056], ["O", 0.7121, 0.9973, 0.7044], ["O", 0.0118, 0.0238, 0.9615], ["O", 0.1819, 0.0258, 0.7021], ["O", 0.7224, 0.1735, 0.742], ["O", 0.8478, 0.9698, 0.7543], ["O", 0.5175, 0.5105, 0.9615], ["O", 0.3495, 0.4314, 0.9127], ["Ta", 0.9713, 0.1351, 0.9381], ["O", 0.6692, 0.039, 0.8005], ["O", 0.3355, 0.6137, 0.9592], ["O", 0.9747, 0.4816, 0.6532], ["O", 0.6925, 0.5605, 0.8265], ["O", 0.0536, 0.279, 0.9057], ["Ta", 0.1628, 0.372, 0.747], ["O", 0.9047, 0.2862, 0.7931], ["O", 0.5071, 0.534, 0.6519], ["O", 0.4111, 0.3488, 0.6914], ["Ta", 0.2096, 0.2015, 0.6843], ["O", 0.7827, 0.3459, 0.6983], ["O", 0.1299, 0.5719, 0.9058], ["O", 0.9886, 0.3568, 0.7355], ["O", 0.8464, 0.8516, 0.7045], ["O", 0.7862, 0.8693, 0.8079], ["Ta", 0.3576, 0.2899, 0.8906], ["O", 0.017, 0.0257, 0.6533], ["O", 0.877, 0.2441, 0.8627], ["O", 0.5474, 0.3129, 0.7403], ["O", 0.1865, 0.1949, 0.8723], ["O", 0.6461, 0.8148, 0.9618], ["O", 0.6629, 0.3771, 0.6562], ["O", 0.1683, 0.8334, 0.6538], ["O", 0.9788, 0.6514, 0.7037], ["Ta", 0.3203, 0.6032, 0.8175], ["O", 0.7833, 0.3522, 0.9091], ["O", 0.8351, 0.1461, 0.9587], ["O", 0.7088, 0.6744, 0.7507], ["O", 0.4424, 0.1273, 0.8116], ["Hf", 0.524, 0.9869, 0.727], ["O", 0.1928, 0.847, 0.958], ["O", 0.8921, 0.9841, 0.9095], ["Ta", 0.0589, 0.2597, 0.8589], ["Ta", 0.5493, 0.6625, 0.9383], ["O", 0.4965, 0.6291, 0.818], ["O", 0.9171, 0.6383, 0.9067], ["Ta", 0.123, 0.7335, 0.8926], ["O", 0.4744, 0.9558, 0.8461], ["O", 0.8423, 0.1482, 0.6592], ["O", 0.2647, 0.4835, 0.7139], ["O", 0.8509, 0.7895, 0.8618], ["O", 0.5465, 0.6947, 0.7029], ["O", 0.7152, 0.5305, 0.7048], ["O", 0.5552, 0.8487, 0.7505], ["Hf", 0.8524, 0.2162, 0.7041], ["Ta", 0.4015, 0.557, 0.6806], ["O", 0.3404, 0.6858, 0.8554], ["Ta", 0.5752, 0.3667, 0.8243], ["Ta", 0.8545, 0.4996, 0.9406], ["O", 0.2085, 0.0647, 0.7685], ["O", 0.7079, 0.8486, 0.6505]]}, "structure_after_r2scan": {"lattice_angstrom": [[9.567, 5.524, 0.0], [-9.567, 5.524, 0.0], [0.0, 0.0, 45.685]], "sites_fractional": [["Ga", 0.9989, 0.5005, 0.6135], ["Ga", 0.1646, 0.8343, 0.6136], ["Ga", 0.0026, 0.0042, 0.6123], ["Ga", 0.1703, 0.3358, 0.6153], ["Ga", 0.3328, 0.6674, 0.6155], ["Ga", 0.3304, 0.1662, 0.6145], ["Ga", 0.5006, 0.5045, 0.6131], ["Ga", 0.667, 0.8344, 0.6115], ["Ga", 0.4957, 0.001, 0.6141], ["Ga", 0.6641, 0.3402, 0.6165], ["Ga", 0.8332, 0.6701, 0.6112], ["Ga", 0.8339, 0.1693, 0.6172], ["N", 0.1669, 0.6677, 0.6007], ["N", 0.3305, 0.002, 0.5992], ["N", 0.1685, 0.1709, 0.5998], ["N", 0.3316, 0.5022, 0.5999], ["N", 0.4983, 0.8347, 0.6006], ["N", 0.4969, 0.334, 0.6009], ["N", 0.6668, 0.6686, 0.5984], ["N", 0.8349, 0.0062, 0.5997], ["N", 0.6674, 0.1715, 0.6029], ["N", 0.8314, 0.4996, 0.5993], ["N", 0.0011, 0.8376, 0.5991], ["N", 0.001, 0.3328, 0.6017], ["Ga", 0.1671, 0.6668, 0.5577], ["Ga", 0.3328, 0.0005, 0.5572], ["Ga", 0.1676, 0.1679, 0.5573], ["Ga", 0.3326, 0.5002, 0.5575], ["Ga", 0.499, 0.8332, 0.5576], ["Ga", 0.4997, 0.333, 0.5579], ["Ga", 0.6666, 0.6666, 0.5564], ["Ga", 0.834, 0.0018, 0.5573], ["Ga", 0.6675, 0.168, 0.5587], ["Ga", 0.8326, 0.4991, 0.5572], ["Ga", 0.0007, 0.8342, 0.5568], ["Ga", 0.0002, 0.3325, 0.5582], ["N", 0.0, 0.5, 0.5433], ["N", 0.1667, 0.8333, 0.5433], ["N", 0.0, 0.0, 0.5433], ["N", 0.1667, 0.3333, 0.5433], ["N", 0.3333, 0.6667, 0.5433], ["N", 0.3333, 0.1667, 0.5433], ["N", 0.5, 0.5, 0.5433], ["N", 0.6667, 0.8333, 0.5433], ["N", 0.5, 0.0, 0.5433], ["N", 0.6667, 0.3333, 0.5433], ["N", 0.8333, 0.6667, 0.5433], ["N", 0.8333, 0.1667, 0.5433], ["Ga", 0.0, 0.5, 0.5005], ["Ga", 0.1667, 0.8333, 0.5005], ["Ga", 0.0, 0.0, 0.5005], ["Ga", 0.1667, 0.3333, 0.5005], ["Ga", 0.3333, 0.6667, 0.5005], ["Ga", 0.3333, 0.1667, 0.5005], ["Ga", 0.5, 0.5, 0.5005], ["Ga", 0.6667, 0.8333, 0.5005], ["Ga", 0.5, 0.0, 0.5005], ["Ga", 0.6667, 0.3333, 0.5005], ["Ga", 0.8333, 0.6667, 0.5005], ["Ga", 0.8333, 0.1667, 0.5005], ["N", 0.1667, 0.6667, 0.4864], ["N", 0.3333, 1.0, 0.4864], ["N", 0.1667, 0.1667, 0.4864], ["N", 0.3333, 0.5, 0.4864], ["N", 0.5, 0.8333, 0.4864], ["N", 0.5, 0.3333, 0.4864], ["N", 0.6667, 0.6667, 0.4864], ["N", 0.8333, 1.0, 0.4864], ["N", 0.6667, 0.1667, 0.4864], ["N", 0.8333, 0.5, 0.4864], ["N", 0.0, 0.8333, 0.4864], ["N", 1.0, 0.3333, 0.4864], ["Ga", 0.1667, 0.6667, 0.4436], ["Ga", 0.3333, 1.0, 0.4436], ["Ga", 0.1667, 0.1667, 0.4436], ["Ga", 0.3333, 0.5, 0.4436], ["Ga", 0.5, 0.8333, 0.4436], ["Ga", 0.5, 0.3333, 0.4436], ["Ga", 0.6667, 0.6667, 0.4436], ["Ga", 0.8333, 1.0, 0.4436], ["Ga", 0.6667, 0.1667, 0.4436], ["Ga", 0.8333, 0.5, 0.4436], ["Ga", 0.0, 0.8333, 0.4436], ["Ga", 1.0, 0.3333, 0.4436], ["N", 0.0, 0.5, 0.4296], ["N", 0.1667, 0.8333, 0.4296], ["N", 0.0, 0.0, 0.4296], ["N", 0.1667, 0.3333, 0.4296], ["N", 0.3333, 0.6667, 0.4296], ["N", 0.3333, 0.1667, 0.4296], ["N", 0.5, 0.5, 0.4296], ["N", 0.6667, 0.8333, 0.4296], ["N", 0.5, 0.0, 0.4296], ["N", 0.6667, 0.3333, 0.4296], ["N", 0.8333, 0.6667, 0.4296], ["N", 0.8333, 0.1667, 0.4296], ["Ga", 0.0, 0.5, 0.3868], ["Ga", 0.1667, 0.8333, 0.3868], ["Ga", 0.0, 0.0, 0.3868], ["Ga", 0.1667, 0.3333, 0.3868], ["Ga", 0.3333, 0.6667, 0.3868], ["Ga", 0.3333, 0.1667, 0.3868], ["Ga", 0.5, 0.5, 0.3868], ["Ga", 0.6667, 0.8333, 0.3868], ["Ga", 0.5, 0.0, 0.3868], ["Ga", 0.6667, 0.3333, 0.3868], ["Ga", 0.8333, 0.6667, 0.3868], ["Ga", 0.8333, 0.1667, 0.3868], ["N", 0.1667, 0.6667, 0.3727], ["N", 0.3333, 1.0, 0.3727], ["N", 0.1667, 0.1667, 0.3727], ["N", 0.3333, 0.5, 0.3727], ["N", 0.5, 0.8333, 0.3727], ["N", 0.5, 0.3333, 0.3727], ["N", 0.6667, 0.6667, 0.3727], ["N", 0.8333, 1.0, 0.3727], ["N", 0.6667, 0.1667, 0.3727], ["N", 0.8333, 0.5, 0.3727], ["N", 0.0, 0.8333, 0.3727], ["N", 1.0, 0.3333, 0.3727], ["H", 0.3333, 1.0, 0.3504], ["H", 0.1667, 0.1667, 0.3504], ["H", 0.3333, 0.5, 0.3504], ["H", 0.5, 0.8333, 0.3504], ["H", 0.6667, 0.6667, 0.3504], ["H", 0.6667, 0.1667, 0.3504], ["H", 0.8333, 0.5, 0.3504], ["H", 0.0, 0.8333, 0.3504], ["H", 1.0, 0.3333, 0.3504], ["Ga", 0.0012, 0.4968, 0.0009], ["Ga", 0.1687, 0.8329, 0.9982], ["Ga", 0.0023, 0.9994, 0.0012], ["Ga", 0.1649, 0.3287, 0.0002], ["Ga", 0.3339, 0.66, 0.9986], ["Ga", 0.3322, 0.1632, 0.0004], ["Ga", 0.5014, 0.4969, 0.001], ["Ga", 0.6664, 0.8307, 0.0017], ["Ga", 0.4986, 0.9991, 0.9992], ["Ga", 0.669, 0.335, 0.0003], ["Ga", 0.8356, 0.6645, 0.0007], ["Ga", 0.8315, 0.163, 0.9999], ["N", 0.169, 0.6655, 0.0126], ["N", 0.3332, 0.9971, 0.0145], ["N", 0.1682, 0.1663, 0.0147], ["N", 0.3321, 0.4945, 0.0143], ["N", 0.497, 0.831, 0.0132], ["N", 0.5004, 0.3298, 0.0139], ["N", 0.6694, 0.6651, 0.0147], ["N", 0.8331, 0.9979, 0.0143], ["N", 0.6663, 0.165, 0.0131], ["N", 0.8368, 0.4988, 0.0153], ["N", 0.0033, 0.8331, 0.0136], ["N", 0.9983, 0.3294, 0.0141], ["Ga", 0.1674, 0.6672, 0.0561], ["Ga", 0.3332, 0.9994, 0.0566], ["Ga", 0.1674, 0.1672, 0.057], ["Ga", 0.333, 0.4993, 0.0567], ["Ga", 0.4988, 0.8331, 0.0564], ["Ga", 0.5, 0.3327, 0.0567], ["Ga", 0.6674, 0.6664, 0.0571], ["Ga", 0.8334, 1.0, 0.057], ["Ga", 0.6664, 0.1664, 0.0563], ["Ga", 0.8339, 0.4999, 0.0572], ["Ga", 0.001, 0.8333, 0.0565], ["Ga", 0.9998, 0.3328, 0.0568], ["N", 0.0, 0.5, 0.0709], ["N", 0.1667, 0.8333, 0.0709], ["N", 0.0, 0.0, 0.0709], ["N", 0.1667, 0.3333, 0.0709], ["N", 0.3333, 0.6667, 0.0709], ["N", 0.3333, 0.1667, 0.0709], ["N", 0.5, 0.5, 0.0709], ["N", 0.6667, 0.8333, 0.0709], ["N", 0.5, 0.0, 0.0709], ["N", 0.6667, 0.3333, 0.0709], ["N", 0.8333, 0.6667, 0.0709], ["N", 0.8333, 0.1667, 0.0709], ["Ga", 0.0, 0.5, 0.1137], ["Ga", 0.1667, 0.8333, 0.1137], ["Ga", 0.0, 0.0, 0.1137], ["Ga", 0.1667, 0.3333, 0.1137], ["Ga", 0.3333, 0.6667, 0.1137], ["Ga", 0.3333, 0.1667, 0.1137], ["Ga", 0.5, 0.5, 0.1137], ["Ga", 0.6667, 0.8333, 0.1137], ["Ga", 0.5, 0.0, 0.1137], ["Ga", 0.6667, 0.3333, 0.1137], ["Ga", 0.8333, 0.6667, 0.1137], ["Ga", 0.8333, 0.1667, 0.1137], ["N", 0.1667, 0.6667, 0.1277], ["N", 0.3333, 1.0, 0.1277], ["N", 0.1667, 0.1667, 0.1277], ["N", 0.3333, 0.5, 0.1277], ["N", 0.5, 0.8333, 0.1277], ["N", 0.5, 0.3333, 0.1277], ["N", 0.6667, 0.6667, 0.1277], ["N", 0.8333, 1.0, 0.1277], ["N", 0.6667, 0.1667, 0.1277], ["N", 0.8333, 0.5, 0.1277], ["N", 0.0, 0.8333, 0.1277], ["N", 1.0, 0.3333, 0.1277], ["Ga", 0.1667, 0.6667, 0.1705], ["Ga", 0.3333, 1.0, 0.1705], ["Ga", 0.1667, 0.1667, 0.1705], ["Ga", 0.3333, 0.5, 0.1705], ["Ga", 0.5, 0.8333, 0.1705], ["Ga", 0.5, 0.3333, 0.1705], ["Ga", 0.6667, 0.6667, 0.1705], ["Ga", 0.8333, 1.0, 0.1705], ["Ga", 0.6667, 0.1667, 0.1705], ["Ga", 0.8333, 0.5, 0.1705], ["Ga", 0.0, 0.8333, 0.1705], ["Ga", 1.0, 0.3333, 0.1705], ["N", 0.0, 0.5, 0.1846], ["N", 0.1667, 0.8333, 0.1846], ["N", 0.0, 0.0, 0.1846], ["N", 0.1667, 0.3333, 0.1846], ["N", 0.3333, 0.6667, 0.1846], ["N", 0.3333, 0.1667, 0.1846], ["N", 0.5, 0.5, 0.1846], ["N", 0.6667, 0.8333, 0.1846], ["N", 0.5, 0.0, 0.1846], ["N", 0.6667, 0.3333, 0.1846], ["N", 0.8333, 0.6667, 0.1846], ["N", 0.8333, 0.1667, 0.1846], ["Ga", 0.0, 0.5, 0.2274], ["Ga", 0.1667, 0.8333, 0.2274], ["Ga", 0.0, 0.0, 0.2274], ["Ga", 0.1667, 0.3333, 0.2274], ["Ga", 0.3333, 0.6667, 0.2274], ["Ga", 0.3333, 0.1667, 0.2274], ["Ga", 0.5, 0.5, 0.2274], ["Ga", 0.6667, 0.8333, 0.2274], ["Ga", 0.5, 0.0, 0.2274], ["Ga", 0.6667, 0.3333, 0.2274], ["Ga", 0.8333, 0.6667, 0.2274], ["Ga", 0.8333, 0.1667, 0.2274], ["N", 0.1667, 0.6667, 0.2414], ["N", 0.3333, 1.0, 0.2414], ["N", 0.1667, 0.1667, 0.2414], ["N", 0.3333, 0.5, 0.2414], ["N", 0.5, 0.8333, 0.2414], ["N", 0.5, 0.3333, 0.2414], ["N", 0.6667, 0.6667, 0.2414], ["N", 0.8333, 1.0, 0.2414], ["N", 0.6667, 0.1667, 0.2414], ["N", 0.8333, 0.5, 0.2414], ["N", 0.0, 0.8333, 0.2414], ["N", 1.0, 0.3333, 0.2414], ["H", 0.3333, 1.0, 0.2637], ["H", 0.1667, 0.1667, 0.2637], ["H", 0.3333, 0.5, 0.2637], ["H", 0.5, 0.8333, 0.2637], ["H", 0.6667, 0.6667, 0.2637], ["H", 0.6667, 0.1667, 0.2637], ["H", 0.8333, 0.5, 0.2637], ["H", 0.0, 0.8333, 0.2637], ["H", 1.0, 0.3333, 0.2637], ["O", 0.7029, 0.371, 0.9611], ["O", 0.4577, 0.7274, 0.9099], ["O", 0.3229, 0.8785, 0.9014], ["Hf", 0.0578, 0.0423, 0.7406], ["Ta", 0.3082, 0.9731, 0.677], ["Ta", 0.8443, 0.979, 0.6739], ["O", 0.051, 0.2016, 0.7675], ["O", 0.0839, 0.896, 0.9033], ["Ta", 0.4743, 0.8509, 0.8787], ["Ta", 0.8098, 0.3434, 0.7673], ["Ta", 0.6833, 0.8221, 0.7331], ["O", 0.3326, 0.6515, 0.6561], ["O", 0.4848, 0.0143, 0.9585], ["O", 0.6958, 0.6871, 0.9148], ["O", 0.3398, 0.8781, 0.7078], ["O", 0.6763, 0.3408, 0.7927], ["O", 0.4346, 0.3573, 0.7985], ["O", 0.2003, 0.3333, 0.656], ["O", 0.6164, 0.0418, 0.8945], ["Ta", 0.8657, 0.666, 0.7356], ["Ta", 0.6924, 0.7453, 0.8341], ["O", 0.6399, 0.2816, 0.8522], ["O", 0.3512, 0.7855, 0.8006], ["Hf", 0.8691, 0.0892, 0.7931], ["Hf", 0.3987, 0.1954, 0.7715], ["Ta", 0.5711, 0.3416, 0.6995], ["O", 0.8839, 0.5384, 0.7595], ["O", 0.991, 0.1365, 0.8294], ["O", 0.0043, 0.1515, 0.7016], ["O", 0.1777, 0.4329, 0.8396], ["O", 0.62, 0.8238, 0.8608], ["O", 0.4761, 0.3846, 0.8606], ["Ta", 0.7183, 0.2248, 0.8802], ["Ta", 0.8851, 0.8151, 0.9007], ["Ta", 0.339, 0.0077, 0.9381], ["O", 0.9948, 0.8369, 0.7489], ["O", 0.4484, 0.0379, 0.7633], ["O", 0.4993, 0.142, 0.6991], ["Ta", 0.8596, 0.5405, 0.6736], ["O", 0.1292, 0.311, 0.9595], ["Hf", 0.195, 0.4772, 0.9303], ["O", 0.3198, 0.139, 0.9607], ["O", 0.0043, 0.4904, 0.959], ["O", 0.2264, 0.2567, 0.7291], ["O", 0.3971, 0.1662, 0.9067], ["O", 0.3058, 0.1448, 0.6556], ["O", 0.2406, 0.5006, 0.779], ["O", 0.8619, 0.6534, 0.9614], ["O", 0.8506, 0.6727, 0.6507], ["O", 0.4529, 0.9924, 0.6526], ["O", 0.1006, 0.7241, 0.8547], ["Ta", 0.479, 0.9871, 0.8055], ["O", 0.7102, 0.0077, 0.7046], ["O", 0.0113, 0.0252, 0.9614], ["O", 0.1794, 0.0354, 0.702], ["O", 0.7215, 0.1833, 0.7421], ["O", 0.8443, 0.9787, 0.7547], ["O", 0.5152, 0.512, 0.9614], ["O", 0.3512, 0.4431, 0.9129], ["Ta", 0.9707, 0.1373, 0.9382], ["O", 0.667, 0.0491, 0.8009], ["O", 0.3328, 0.616, 0.9591], ["O", 0.9731, 0.4885, 0.6534], ["O", 0.6901, 0.5683, 0.8259], ["O", 0.0531, 0.2839, 0.9061], ["Ta", 0.1609, 0.3815, 0.7465], ["O", 0.9021, 0.2969, 0.7933], ["O", 0.5058, 0.5432, 0.6516], ["O", 0.4096, 0.3599, 0.691], ["Ta", 0.2095, 0.2118, 0.6848], ["O", 0.7796, 0.3547, 0.6988], ["O", 0.1272, 0.5778, 0.9061], ["O", 0.9869, 0.3673, 0.7352], ["O", 0.8421, 0.8605, 0.7049], ["O", 0.7872, 0.8811, 0.8082], ["Ta", 0.3591, 0.2989, 0.8913], ["O", 0.0103, 0.028, 0.6531], ["O", 0.8806, 0.2518, 0.8627], ["O", 0.5389, 0.3207, 0.7399], ["O", 0.1887, 0.204, 0.8728], ["O", 0.6422, 0.8135, 0.9617], ["O", 0.6614, 0.3847, 0.6561], ["O", 0.1672, 0.8418, 0.6538], ["O", 0.9761, 0.6597, 0.7039], ["Ta", 0.3191, 0.6144, 0.8168], ["O", 0.7838, 0.3589, 0.9088], ["O", 0.8351, 0.1481, 0.9589], ["O", 0.7047, 0.683, 0.751], ["O", 0.4396, 0.1374, 0.8118], ["Hf", 0.5219, 0.9969, 0.7272], ["O", 0.195, 0.8521, 0.9578], ["O", 0.8887, 0.9874, 0.9093], ["Ta", 0.0621, 0.268, 0.8584], ["Ta", 0.5431, 0.6629, 0.9379], ["O", 0.4959, 0.6425, 0.8171], ["O", 0.9148, 0.6427, 0.9068], ["Ta", 0.1211, 0.7396, 0.8922], ["O", 0.4704, 0.9638, 0.8459], ["O", 0.841, 0.1557, 0.659], ["O", 0.2594, 0.487, 0.7123], ["O", 0.8482, 0.7934, 0.8616], ["O", 0.5434, 0.704, 0.7032], ["O", 0.7124, 0.5395, 0.7048], ["O", 0.552, 0.8586, 0.7506], ["Hf", 0.8503, 0.2255, 0.704], ["Ta", 0.4011, 0.5665, 0.6804], ["O", 0.3419, 0.6952, 0.8551], ["Ta", 0.573, 0.3746, 0.8239], ["Ta", 0.8574, 0.5034, 0.9404], ["O", 0.2029, 0.0727, 0.7689], ["O", 0.7024, 0.8557, 0.6508]]}, "definitions": "The barrier for holes is the channel's valence edge less the insulator's, and that for electrons is the insulator's conduction edge less the channel's. By our own rule, the glass's valence edge passes over one filled level for every 20 anions, which in oxides usually puts it 0.2 to 0.7 eV under the highest, and with nitrogen can put it further. Its conduction edge passes over up to as many empty levels that are spread over fewer than ten atoms.", "run_times": ["r²SCAN and HSE06 on the channel's crystal (4 atoms): 11 s on 16 vCPUs (Intel Xeon).", "melt, quench and vibrations of the glass with PET-MAD, 6 runs (102 atoms): 1,448 to 2,273 s each on 4 vCPUs (AMD EPYC).", "r²SCAN relaxation of the glass in the DFT code, 6 runs (102 atoms): 154 to 651 s each on 16 vCPUs (AMD EPYC, Intel Xeon).", "levels of the glass in the DFT code, once with HSE06 and twice with dielectric-dependent PBE0, 6 runs (102 atoms): 283 to 591 s each on 16 vCPUs (AMD EPYC, Intel Xeon).", "melt and quench of the insulator on the channel with PET-MAD, 10 runs (279 atoms): 979 to 2,187 s each on 16 vCPUs (AMD EPYC, Intel Xeon).", "r²SCAN relaxation of the stack in the DFT code, 10 runs (369 atoms): 374 to 699 s each on 16 vCPUs (AMD EPYC)."]}